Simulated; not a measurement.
{"formula": "Fe3CoSi4", "space_group": "R3", "property": "relaxed structure and formation energy", "method": {"name": "r²SCAN", "program": "dft", "known_error": "On magnetic metals in our tests, it missed measured formation enthalpies by 0.08 eV per atom and volumes by 2% on average. Its competing phases and elements may have used one too. Put on one zero, their energies agreed within 0.13 meV per atom in nine of ten, but about one magnetic run in fifty ended in another state."}, "notes": ["A learned potential took the relaxation's first steps, and DFT finished it. No distortion of lower symmetry was looked for, except any that an order of spins or orbitals brings, so the crystal may be unstable against one.", "The hull is built from a list of measured and predicted phases of these elements, in the same method. Most of those were relaxed by a learned potential and then loosely by DFT, which in a few left the potential's cell as it was.", "In our tests the cohesive energies of 22 transition metals missed by 0.4 eV per atom on average, and a compound carries its elements' errors in proportion.", "The states at the Fermi level are averaged over about 0.1 eV.", "A label such as Si1 counts that element's sites, in the structure's order.", "The formation energy is relative to ferromagnetic bcc Fe, ferromagnetic fcc Co (lower in r²SCAN than its usual form) and diamond Si.", "Our list of phases has no other structure of this formula, so none was compared.", "r²SCAN puts the magnetic metals Cr, Fe and Co too low in energy beside many of their compounds, so one that has been made can seem unstable, most of all where that element is among its competing phases. In our tests, the formation energies of CoSb, Co₂P, Zr₂Co, HfCo₂, FeGe, FeSi and Cr₃Si lay about 0.1 to 0.2 eV per atom above measured ones, but those of Pt's alloys with Cr or Fe (CrPt₃, FePt, FePt₃ and Fe₃Pt) lay about as far below.", "r²SCAN can give a metal moments that are too large, or that the real one lacks, and can choose the wrong order."], "values": {"formation_energy_eV_per_atom": -0.338, "energy_above_hull_meV_per_atom": 0, "cohesive_energy_eV_per_atom": 5.01, "band_gap_eV": 0.0, "states_at_fermi_level_per_eV_per_atom": 0.4, "unenhanced_sommerfeld_coefficient_mJ_per_K2_per_mol_of_atoms": 0.95, "density_g_per_cm3": 6.52, "volume_Å3_per_atom": 10.79, "magnetic_order": "ferromagnetic", "kind_of_order_is_decided_in_this_method": true, "net_moment_μB_per_formula_unit": 3.2, "dimensions_of_bonding": 3, "is_polar": true, "nearest_neighbours_Å": {"Co–Si": 2.26, "Fe–Si": 2.27}, "neighbours": {"Fe": "7 Si at 2.27 to 2.47 Å, 4 Fe (2 at 2.70 and 2 at 2.72 Å) and 2 Co at 2.71 and 2.72 Å", "Co": "7 Si (1 at 2.26, 3 at 2.31 and 3 at 2.45 Å) and 6 Fe (3 at 2.71 and 3 at 2.72 Å)", "Si1": "1 Co at 2.26 Å, 6 Fe (3 at 2.33 and 3 at 2.46 Å) and 6 Si (3 at 2.71 and 3 at 2.75 Å)", "Si2": "5 Fe at 2.27 to 2.47 Å, 2 Co at 2.31 and 2.45 Å and 6 Si at 2.71 to 2.76 Å"}, "lowest_mixture_of_other_formulas": [{"formula": "FeSi", "space_group": "P2_13", "share_of_atoms": 0.5, "formation_energy_eV_per_atom": -0.276, "structure_is_from": "the Materials Project"}, {"formula": "FeCoSi2", "space_group": "P2_1", "share_of_atoms": 0.5, "formation_energy_eV_per_atom": -0.397, "structure_is_from": "the Materials Project"}], "energy_above_that_mixture_meV_per_atom": -2}, "structure": {"cell": {"a": 6.25, "c": 7.657}, "sites": [["Fe", "9b", 0.0186, 0.7603, 0], ["Co", "3a", 0, 0, 0.5208], ["Si", "3a", 0, 0, 0.2261], ["Si", "9b", 0.1032, 0.3931, 0.4307]], "relaxed_in": "r²SCAN", "before_relaxation": {"source": "a calculated one from the Open Quantum Materials Database", "space_group": "R3", "cell": {"a": 6.278, "c": 7.719}, "sites": [["Fe", "9b", 0.0186, 0.7593, 0], ["Co", "3a", 0, 0, 0.5197], ["Si", "3a", 0, 0, 0.2237], ["Si", "9b", 0.1034, 0.3939, 0.4329]]}}, "notes_on_the_results": {"notes": ["The relaxed crystal is itself among the listed phases, one from OQMD."]}, "run_times": {"relaxation_and_ground_state": ["The learned potential PET-OMat, first guess at the structure, which DFT may not use (8 atoms): 10 s on 4 vCPUs (AMD EPYC).", "r²SCAN single point, 5 runs (8 atoms): from 9 s (108 k-points, spin-polarised) to 21 s (432 k-points, spin-polarised, light settings) on 4 vCPUs (AMD EPYC), summing to 75 s.", "r²SCAN single point, 10 runs (spin-polarised): from 9 s (16 atoms, 6×6×6 k-mesh, light settings) to 55 s (16 atoms, 512 k-points) on 16 vCPUs (AMD EPYC), summing to 3.8 min.", "r²SCAN relaxation, 5 runs (spin-polarised): from 14 s (8 atoms, 432 k-points, 5 steps) to 54 s (16 atoms, 5×5×5 k-mesh, 6 steps) on 16 vCPUs (AMD EPYC), summing to 3.0 min.", "r²SCAN single point (8 atoms, 432 k-points, spin-polarised, light settings): 38 s on 4 vCPUs (AMD EPYC).", "r²SCAN single point, 4 runs (spin-polarised): from 40 s (16 atoms, 6×6×6 k-mesh, light settings) to 4.2 min (16 atoms, 216 k-points, light settings) on 16 vCPUs (AMD EPYC), summing to 9.4 min.", "r²SCAN single point with band energies (8 atoms, 1,024 k-points, bands at 468 k-points, spin-polarised): 24 s on 16 vCPUs (AMD EPYC).", "Together these used 4.6 vCPU-hours."]}}